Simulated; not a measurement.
{"formula": "Y8Pt3AsTe4", "space_group": "R-3m", "property": "electric field gradients and quadrupole couplings", "method": {"name": "r²SCAN+rVV10", "program": "dft", "known_error": "In our tests on 74 crystals, 83 quadrupole couplings of various elements lay typically 10% from the measured ones, and within 25% four times in five, though small ones can be far off."}, "notes": ["The gradients are for atoms at rest. Vzz is the tensor's principal value of largest size. A coupling is the size of eQVzz/h, for the isotope's tabulated quadrupole moment Q (Stone, IAEA, INDC(NDS)-0833, 2021). A site's number counts its element's sites in the structure's order.", "Spin–orbit coupling is left out, which can move the gradients at and beside Pt and Te. In our tests it moved some heavy elements' by next to nothing, and Bi's in Bi₂Se₃ by over half."], "caution": "Some of these results are doubtful; see the notes after them.", "values": {"sites": {"Y1": {"Vzz_1e21_V_per_m2": -2.38, "asymmetry": 0.0}, "Y2": {"Vzz_1e21_V_per_m2": 1.73, "asymmetry": 0.27}, "Pt": {"Vzz_1e21_V_per_m2": null}, "As": {"Vzz_1e21_V_per_m2": 0.59, "asymmetry": 0.0, "Vzz_axis": "along c", "isotope": "75As", "quadrupole_coupling_size_MHz": 4.46, "highest_NQR_line_MHz": 2.23}, "Te1": {"Vzz_1e21_V_per_m2": 2.91, "asymmetry": 0.0}, "Te2": {"Vzz_1e21_V_per_m2": 6.15, "asymmetry": 0.54}}}, "structure": {"cell": {"a": 8.308, "c": 21.547}, "sites": [["Y", "6c", 0, 0, 0.2368], ["Y", "18h", 0.1636, 0.8364, 0.0945], ["Pt", "9d", 0.5, 0, 0.5], ["As", "3b", 0, 0, 0.5], ["Te", "3a", 0, 0, 0], ["Te", "9e", 0.5, 0, 0]], "relaxed_in": "r²SCAN+rVV10", "starting_structure": "a calculated one from the Alexandria database"}, "ground_state": {"method": "r²SCAN+rVV10", "program": "dft", "energy_above_hull_meV_per_atom": 78, "magnetic_order": "none"}, "notes_on_the_results": {"notes": ["In 10²¹ V/m², Vzz comes out as −9.6 (asymmetry 0.12) at Pt. That isn't given as a value, since it's what is left of large parts that cancel, on which our codes have disagreed.", "At As, a coarser mesh of k-points changes the gradient by 10%.", "By Löwdin's projections, As's p orbital along the axis of Vzz holds 1.40 electrons, and the two across it 1.37 each on average. These counts move charge from anions to cations, so they compare only between sites with like neighbours, and to about 0.03 electron. In our tests an imbalance of under 0.2 electron followed the gradient poorly.", "At Y1, Y2, Te1 and Te2, a coarser mesh of k-points may change the gradient by up to a quarter, or by 0.04 × 10²¹ V/m² where it is small.", "The remaining notes are on the crystal's structure and ground state.", "Spin–orbit coupling takes the ground state's density of states at the Fermi level from 0.74 to 0.59 per eV per atom. So large a change may come from a sharp peak, and is then unreliable."]}, "run_times": {"this_property": ["r²SCAN+rVV10 single point with electric field gradients, 2 runs (16 atoms): 13 s (448 k-points) and 25 s (6×6×6 k-mesh) on 16 vCPUs.", "r²SCAN+rVV10 single point (16 atoms, 8×8×8 k-mesh): 78 s on 16 vCPUs (Intel Xeon).", "Together these used 31 vCPU-minutes."]}}